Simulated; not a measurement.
{"formula": "Rb3AsBr6", "space_group": "P2_1/c", "property": "Bader charges", "method": {"name": "r²SCAN+rVV10, with Bader's analysis of the density", "program": "our DFT code", "known_error": "In our tests on over 100 crystals, our DFT code's and VASP's mean charges of an element differed by 0.01 e in the median, and by about 0.3 e at most, in perchlorates, where our DFT code's match a calculation with all the electrons."}, "notes": ["A Bader charge is not an oxidation state: in a salt it's usually smaller, and in an alloy it also counts how the atoms share the space.", "Our own script averages the atoms' charges, and gives any maximum of the density on a bond between two like atoms of a non-metal or metalloid to those atoms.", "The remaining notes are on the crystal's structure and ground state.", "The gap of a halide in r²SCAN+rVV10 is typically 25 to 35% too narrow, by our tests."], "caution": "The crystal's structure or ground state is in some doubt; see the notes after the results.", "values": {"mean_charges_e": {"Rb": 0.85, "As": 1.1, "Br": -0.61}, "mean_basin_volumes_Å3": {"Rb": 29.1, "As": 15.8, "Br": 42.2}}, "structure": {"cell": {"a": 7.607, "b": 8.425, "c": 13.651, "beta": 124.4}, "sites": [["Rb", "2a", 0, 0, 0], ["Rb", "4e", 0.2916, 0.0902, 0.7544], ["As", "2d", 0.5, 0, 0.5], ["Br", "4e", 0.165, 0.0336, 0.2784], ["Br", "4e", 0.2572, 0.6589, 0.0499], ["Br", "4e", 0.4083, 0.2245, 0.0584]], "relaxed_in": "r²SCAN+rVV10", "starting_structure": "a calculated one from the Alexandria database"}, "ground_state": {"method": "r²SCAN+rVV10", "program": "our DFT code", "energy_above_hull_meV_per_atom": 43, "magnetic_order": "none"}, "notes_on_the_results": {"notes": ["The remaining notes are on the crystal's structure and ground state.", "Learned potentials relaxed some other structures of this formula and put them higher, and DFT didn't calculate them, so one may still be lower."]}, "run_times": {"this_property": ["Our DFT code, r²SCAN+rVV10 single point with Bader charges (20 atoms, 60 k-points): 23 s on 16 vCPUs (Intel Xeon)."]}}